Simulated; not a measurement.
{"formula": "YAgTe2", "space_group": "P-42_1m", "property": "point defect", "of": {"defect": "Zr on Y's site"}, "method": {"name": "HSE06 supercell at one k-point, with the atoms held where r²SCAN+rVV10 left them after a search in PBEsol, and corrected for its size", "program": "VASP 6.6.1, with our DFT code for the band gap and the permittivities, and pydefect 0.10.1 for the correction", "known_error": "Twenty donors' levels were 0.13 eV from measured ones on average, but the eight deeper than 0.1 eV were 0.3 off and the worst 1.2."}, "notes": ["Charges from +1 to −1 were calculated, in a supercell of 48 atoms whose images lie 10.1 Å apart. There, at one mean-value k-point, away from Γ, VASP relaxed eleven defect structures with PBEsol, and then, with r²SCAN+rVV10, the best at each charge that the defect held. A relaxation stops, often at its first step in the second functional, once it is predicted to gain under 4 meV more in the first or 8 meV in the second, and that gain is counted. One that runs out of steps may have up to 50 meV left. The size correction (after Kumagai and Oba) uses a static permittivity of 16.3 to 17.8 by axis.", "Where Zr has a partly filled d or f shell, its levels are less sure, since its structures and spins come from semilocal functionals, and a hybrid too can misplace such a shell.", "Only the nearest neighbours are listed, so longer bonds may be left out.", "The remaining notes are on the crystal's structure and ground state.", "r²SCAN+rVV10 puts Cu's and Ag's filled d levels too high, so such a compound's gap is typically 0.6 to 1.1 eV too narrow, and can close."], "caution": "The crystal's structure or ground state is in some doubt; see the notes after the results.", "structure": {"cell": {"a": 7.114, "c": 4.633}, "sites": [["Ag", "2a", 0, 0, 0], ["Y", "2c", 0, 0.5, 0.2001], ["Te", "4e", 0.2026, 0.7026, 0.7129]], "relaxed_in": "r²SCAN+rVV10", "starting_structure": "a calculated one from the Materials Project"}, "values": {"host_band_gap_eV": 1.45, "stable_charges": [1, 0], "transition_levels": [{"charges": "+1/0", "above_valence_band_eV": 0.71, "below_conduction_band_eV": 0.74}]}, "ground_state": {"method": "r²SCAN+rVV10", "program": "our DFT code", "energy_above_hull_meV_per_atom": 2, "magnetic_order": "none"}, "notes_on_the_results": {"notes": ["VASP then ran HSE06 on four of the defect's structures and on the perfect cell, with the atoms held. Those are the states that were stable in r²SCAN or might become so, with any other spin that lay lowest in PBEsol but that neither of the two could hold, and the hybrid hasn't tested any other charge. The valence-band top is the perfect cell's highest level, moved by r²SCAN's step from its k-point to the true top, and the gap of 1.4 eV is HSE06's by our DFT code. These values leave out spin–orbit coupling, which narrows the ground state's gap by 0.03 eV.", "As the Fermi level rises through the gap, the defect's charge goes from +1 to 0. (+1/0) lies 0.71 eV above the valence-band top and 0.74 eV below the conduction-band bottom. No negative state was found to be stable in the gap (though the crossing (0/−1) lies only 0.02 eV inside the conduction band).", "Counting from the valence-band top, the study from r²SCAN+rVV10's energies, in the same gap, has (+1/0) at 0.77 eV; (0/−1) at 1.38 eV.", "At a charge of +1, it has 6 Te at 2.88 to 3.04 Å and 4 Ag at 3.65 to 3.71 Å, where Y had 6 Te at 3.02 to 3.13 Å and 4 Ag at 3.68 Å. At a charge of 0, with one unpaired electron and 85% of the atoms' spin on one Zr, it has 6 Te at 2.94 to 3.07 Å and 4 Ag at 3.62 to 3.70 Å, where Y had 6 Te at 3.02 to 3.13 Å and 4 Ag at 3.68 Å.", "The remaining notes are on the crystal's structure and ground state.", "Only estimates put some other structures of this formula higher, so one may still be lower. They rest on stored DFT results in our DFT code's r²SCAN, shifted by a fit to the scale of our DFT code's r²SCAN+rVV10. Only the shift depends on structures that a learned potential relaxed."]}, "run_times": {"this_property": ["Our DFT code, r²SCAN single point, 2 runs (8 atoms): 10 s (48 k-points) and 25 s (160 k-points) on 4 vCPUs.", "Our DFT code, r²SCAN single point with band energies, 5 runs (8 atoms): from 9 s (48 k-points, bands at 6 k-points) to 16 s (48 k-points, bands at 46 k-points) on 4 vCPUs, summing to 64 s.", "Our DFT code, HSE06 single point with band energies (8 atoms, 64 k-points, bands at 2 k-points): 65 s on 16 vCPUs (AMD EPYC).", "Our DFT code, r²SCAN DFPT Γ-point phonons, permittivity and Born charges with their ground state (8 atoms, 90 k-points, further k-points of its own for the field's response): 65 s on 16 vCPUs (AMD EPYC).", "pydefect, finite-size charge corrections, 19 runs: 2 to 4 s each on 4 vCPUs, summing to 44 s.", "Its runs, timed or not, include those on the perfect crystal, and the semilocal search for the defect's structures."]}}